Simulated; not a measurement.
{"formula": "Ti6NbZn", "space_group": "P4/mmm", "property": "plasma frequency and Fermi velocity", "method": {"name": "r²SCAN", "program": "The DFT code and BoltzTraP2 26.3.1", "known_error": "In our tests on 28 metals, its plasma frequencies missed the measured ones by 13% in the median and were mostly too high, most of all in the magnets Fe and FeSn, at 1.7 and 2.6 times the measured."}, "notes": ["BoltzTraP2 interpolated the bands from 165 irreducible k-points. The sums over the Fermi surface are at 300 K, without spin–orbit coupling. The plasma frequency is Drude's, unscreened. All electrons are taken to have one mean free path λ, which isn't calculated. Correlations that make electrons heavier are left out.", "These are the figures of the magnetic order that is given, and can change much with that order.", "The remaining notes are on the crystal's structure and ground state.", "r²SCAN can give a metal moments that are too large, or that the real one lacks, and can choose the wrong order."], "values": {"plasma_frequency_eV": 3.65, "rms_fermi_velocity_1e5_m_per_s": 2.81, "resistivity_times_mean_free_path_1e-16_ohm_m2": 11.4, "lowest_plasma_frequency_eV": 3.52, "highest_plasma_frequency_eV": 3.89, "resistivity_times_mean_free_path_along_best_axis_1e-16_ohm_m2": 9.92, "resistivity_times_mean_free_path_along_worst_axis_1e-16_ohm_m2": 12.3, "spin_polarisation_of_current_percent": 32}, "structure": {"cell": {"a": 6.241, "c": 3.488}, "sites": [["Ti", "2e", 0, 0.5, 0.5], ["Ti", "4j", 0.2508, 0.2508, 0], ["Nb", "1b", 0, 0, 0.5], ["Zn", "1d", 0.5, 0.5, 0.5]], "relaxed_in": "r²SCAN", "starting_structure": "a calculated one from the Alexandria database"}, "ground_state": {"method": "r²SCAN", "program": "dft", "energy_above_hull_meV_per_atom": 49, "magnetic_order": "ferrimagnetic"}, "notes_on_the_results": {"notes": ["The plasma frequency is 3.52 eV in the ab plane and 3.89 along c, with a root mean square of 3.65.", "The resistivity times λ is 12.3 × 10⁻¹⁶ Ω m² in the ab plane and 9.92 along c, with a harmonic mean of 11.4.", "The mean plasma frequency is 2.96 eV for the majority spin and 2.13 eV for the minority spin, which add in squares. In these sums the two spins have 0.62 and 0.47 states per eV and atom, with root-mean-square velocities of 3.02 and 2.50 × 10⁵ m/s. With one relaxation time, the current's spin polarisation is 32%, in favour of the majority spin."]}, "run_times": {"this_property": ["r²SCAN single point with band energies, 3 runs (8 atoms, 640 k-points, spin-polarised): from 15 s (bands at 74 k-points) to 22 s (bands at 320 k-points) on 16 vCPUs (AMD EPYC), summing to 55 s.", "BoltzTraP2, band interpolation and Boltzmann transport, 2 runs (8 atoms, 20 bands): 7 s (74 irreducible k-points) and 8 s (165 irreducible k-points) on 4 vCPUs (AMD EPYC).", "Together these used 16 vCPU-minutes."]}}